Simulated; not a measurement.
{"formula": "Cs2Hg3I8", "space_group": "Cm", "property": "relaxed structure and ground state", "method": {"name": "vdW-DF-cx", "program": "VASP 6.6.1", "in_general": "The crystal is relaxed with density functional theory in VASP, a plane-wave PAW code, using vdW-DF-cx, a nonlocal van der Waals functional, with spin. DFT starts from a learned potential's guess (PET-MAD or PET-OMat) where that lies near the starting structure, and from the starting structure too where the guess goes far. A few collinear magnetic orders are tried wherever a moment survives, and the relaxation keeps the starting symmetry unless such an order lowers it. All this is at 0 K, for perfectly ordered crystals, without zero-point energy, spin–orbit coupling or a Hubbard U. VASP gives the energies, forces and stresses, and our own optimiser moves the atoms and the cell, with the stress corrected for the finite cutoff.", "caveats": ["Spin–orbit coupling, which is left out, may narrow this gap. In our tests on 207 iodides, pooled over methods from PBE and r²SCAN to hybrids and G₀W₀, it took 0.2 eV off the gap in the median, and up to 0.5."]}, "structure": {"cell": {"a": 7.346, "b": 21.809, "c": 7.628, "beta": 110.35}, "sites": [["Cs", "4b", 0, 0.1299, 0], ["Hg", "2a", 0.2384, 0, 0.5633], ["Hg", "4b", 0.382, 0.1948, 0.6473], ["I", "2a", 0.3334, 0, 0.9426], ["I", "2a", 0.8832, 0, 0.2863], ["I", "4b", 0.0127, 0.3056, 1.0302], ["I", "4b", 0.463, 0.309, 0.4977], ["I", "4b", 0.4894, 0.0944, 0.4751]], "relaxed_in": "vdW-DF-cx", "starting_structure": "a calculated one from the Materials Project", "before_relaxation": {"space_group": "Cm", "cell": {"a": 7.494, "b": 22.362, "c": 7.89, "beta": 109.2}, "sites": [["Cs", "4b", 0, 0.1328, 0], ["Hg", "2a", 0.2146, 0, 0.5385], ["Hg", "4b", 0.3611, 0.1924, 0.6295], ["I", "2a", 0.3013, 0, 0.9017], ["I", "2a", 0.8767, 0, 0.2675], ["I", "4b", 0.0023, 0.3075, 0.9974], ["I", "4b", 0.451, 0.306, 0.4931], ["I", "4b", 0.4538, 0.0957, 0.4472]]}}, "values": {"volume_Å3_per_atom": 44.07, "density_g_per_cm3": 5.46, "formation_energy_eV_per_atom": -0.685, "band_gap_eV": 1.59, "least_direct_gap_eV": 1.59, "magnetic_order": "none"}, "notes_on_the_results": {"notes": ["Relaxed Cs₂Hg₃I₈: space group Cm, 13 atoms in the primitive cell, 44.07 Å³ per atom, 5.46 g/cm³", "Neighbours: Cs has 9 I at 3.84 to 4.50 Å. Hg1 has 4 I (2 at 2.73 and 2 at 2.99 Å) [HgI₄, with angles of 87, 107, 109 and 130°]. Hg2 has 4 I (1 at 2.74, 1 at 2.81 and 2 at 2.89 Å) [HgI₄ tetrahedron, angles 102 to 116°]. I1 and I2 have 1 Hg at 2.73 Å and 2 Cs at 3.85 to 3.87 Å. I3 has 1 Hg at 2.74 Å and 3 Cs (1 at 3.84, 1 at 3.93 and 1 at 3.95 Å). I4 and I5 have 2 Hg at 2.81 to 2.99 Å (98 to 99° apart) and 2 Cs at 3.98 to 4.50 Å.", "Formation energy: −0.685 eV per atom, from bcc Cs (space group Im-3m), β-Hg (space group I4/mmm; vdW-DF-cx puts this form 13 meV per atom lower than α-Hg) and solid I₂ (space group Cmce).", "Magnetism: no moments survive from a start with parallel spins.", "Band gap (vdW-DF-cx): 1.59 eV, direct, at Γ. Spin–orbit coupling, which is left out, may narrow this gap. In our tests on 207 iodides, pooled over methods from PBE and r²SCAN to hybrids and G₀W₀, it took 0.2 eV off the gap in the median, and up to 0.5."]}, "run_times": {"this_calculation": ["VASP, vdW-DF-cx single point (13 atoms, 12 k-points, spin-polarised, light settings): 2.3 min on 16 vCPUs (AMD EPYC).", "The learned potential PET-OMat, finite-difference Hessian to precondition DFT's relaxation, 2 runs (13 atoms): 7 to 8 s each on 4 vCPUs (AMD EPYC).", "VASP, vdW-DF-cx relaxation, 2 runs (13 atoms): 8.9 min (40 k-points, 3 steps) and 12 min (12 k-points, 8 steps) on 16 vCPUs (AMD EPYC).", "VASP, vdW-DF-cx single point with band energies (13 atoms, 20 k-points, bands at 64 k-points): 3.7 min on 16 vCPUs (AMD EPYC).", "Together these used 7.2 vCPU-hours."]}}